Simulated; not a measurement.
{"formula": "CaYb2SbBr3", "space_group": "P4/mmm", "property": "electric field gradients and quadrupole couplings", "method": {"name": "r²SCAN+rVV10", "program": "dft", "known_error": "In our tests on 74 crystals, 83 quadrupole couplings of various elements lay typically 10% from the measured ones, and within 25% four times in five, though small ones can be far off."}, "notes": ["The gradients are for atoms at rest. Vzz is the tensor's principal value of largest size. A coupling is the size of eQVzz/h, for the isotope's tabulated quadrupole moment Q (Stone, IAEA, INDC(NDS)-0833, 2021). A site's number counts its element's sites in the structure's order.", "Spin–orbit coupling is left out, which can move the gradients at and beside Yb and Sb. In our tests it moved some heavy elements' by next to nothing, and Bi's in Bi₂Se₃ by over half.", "The remaining notes are on the crystal's structure and ground state.", "r²SCAN binds trivalent Yb too weakly, by about 0.6 eV for each Yb atom beyond its usual error, and divalent YbCl₂ by 0.4, in our tests against measurement.", "r²SCAN puts ytterbium's filled 4f states too high, so the real gap may be much wider than r²SCAN's."], "values": {"sites": {"Ca": {"Vzz_1e21_V_per_m2": -4.53, "asymmetry": 0.0, "isotope": "43Ca", "quadrupole_coupling_size_MHz": 4.47, "highest_NQR_line_MHz": 0.958}, "Yb": {"Vzz_1e21_V_per_m2": null}, "Sb": {"Vzz_1e21_V_per_m2": -0.005, "asymmetry": 0.0, "isotope": "121Sb", "quadrupole_coupling_size_MHz": 0.066, "highest_NQR_line_MHz": 0.02}, "Br1": {"Vzz_1e21_V_per_m2": -12.5, "asymmetry": 0.0, "Vzz_axis": "along c", "isotope": "79Br", "quadrupole_coupling_size_MHz": 93.4, "highest_NQR_line_MHz": 46.7}, "Br2": {"Vzz_1e21_V_per_m2": -11.9, "asymmetry": 0.19, "Vzz_axis": "at right angles to c", "isotope": "79Br", "quadrupole_coupling_size_MHz": 89.0, "highest_NQR_line_MHz": 44.8}}}, "structure": {"cell": {"a": 6.017, "c": 6.017}, "sites": [["Ca", "1a", 0, 0, 0], ["Yb", "2e", 0, 0.5, 0.5], ["Sb", "1b", 0, 0, 0.5], ["Br", "1d", 0.5, 0.5, 0.5], ["Br", "2f", 0, 0.5, 0]], "relaxed_in": "r²SCAN+rVV10", "starting_structure": "a calculated one from the Open Quantum Materials Database"}, "ground_state": {"method": "r²SCAN+rVV10", "program": "dft", "energy_above_hull_meV_per_atom": 31, "magnetic_order": "none"}, "notes_on_the_results": {"notes": ["In 10²¹ V/m², Vzz comes out as −21.5 (asymmetry 0.02) at Yb. That isn't given as a value, since the f shell may be partly filled, and this calculation can't be relied on for which of its orbitals are filled.", "By Löwdin's projections, Br1's p orbital along the axis of Vzz holds 1.83 electrons, and the two across it 1.75 each on average; Br2's p orbital along the axis of Vzz holds 1.86 electrons, and the two across it 1.77 each on average. These counts move charge from anions to cations, so they compare only between sites with like neighbours, and to about 0.03 electron. In our tests an imbalance of under 0.2 electron followed the gradient poorly.", "The remaining notes are on the crystal's structure and ground state.", "Spin–orbit coupling takes the ground state's density of states at the Fermi level from 0.00 to 5.23 per eV per atom."]}, "run_times": {"this_property": ["r²SCAN+rVV10 single point with electric field gradients, 2 runs (7 atoms): 20 s (864 k-points) and 27 s (1,764 k-points) on 16 vCPUs (Intel Xeon).", "r²SCAN+rVV10 single point (7 atoms, 392 k-points): 69 s on 4 vCPUs (Intel Xeon).", "Together these used 17 vCPU-minutes."]}}